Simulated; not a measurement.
{"formula": "BaCu3GaS4", "space_group": "P3_221", "property": "orbital make-up of the electronic states", "method": {"name": "r²SCAN, with Löwdin's projections of the states", "program": "our DFT code", "known_error": "In our tests on 61 crystals, our DFT code and VASP agreed within 0.05 eV on a centre and 1 point on a share nine times in ten, but another choice of orbitals often changes a share by 10 to 60% of itself, and typically moves a centre by 0.1 eV, or by 0.3 for an early metal's d and 0.7 for a metal's p."}, "notes": ["Our DFT code projects the states on free atoms' orbitals, made orthogonal by Löwdin's method, and our own script averages over energy, so counts and shares are approximate.", "A shell's centre is the mean energy of the middle 80% of its filled states, over all its element's atoms, and its marks are the means around their 10% and 90% points. Its count includes its share of the bonds, so a formally empty shell has one too.", "Energies are from the valence-band top, and states are counted down to −12 eV, or −17 for Ba 5p, Ga 4s, Ga 4p and S 3p. A shell may have gaps between its marks, so its centre is a mean and needn't be a level. Weight in a distant band can pull a mark far out, and the centre too.", "The shares of the highest filled and the lowest empty state are means over any states that are degenerate with them. Those within 0.3 eV can differ, since a flatter band nearby can outweigh that state.", "The empty d shell of Ba is projected on for the shares, and not for the counts.", "The d shell of Ba is wide enough to take in part of the neighbours' states, so its weight in the filled states can be too high.", "These states are calculated without spin–orbit coupling, which would split Ba 5p.", "The remaining notes are on the crystal's structure and ground state.", "r²SCAN puts Cu's and Ag's filled d levels too high, so such a compound's gap is typically 0.6 to 1.1 eV too narrow, and can close."], "caution": "Some of these results are doubtful; see the notes after them.", "values": {"filled_shells": {"Ba 5p": {"electrons_per_atom": 6.0, "centre_eV": -12.91, "lower_mark_eV": -14.0, "upper_mark_eV": -12.1}, "Cu 3d": {"electrons_per_atom": 9.8, "centre_eV": -1.9, "lower_mark_eV": -3.8, "upper_mark_eV": -0.7}, "Ga 4s": {"electrons_per_atom": 1.0, "centre_eV": -8.49, "lower_mark_eV": -14.6, "upper_mark_eV": -3.6}, "Ga 4p": {"electrons_per_atom": 1.7, "centre_eV": null, "lower_mark_eV": null, "upper_mark_eV": -2.4}, "S 3p": {"electrons_per_atom": 5.0, "centre_eV": -3.77, "lower_mark_eV": -6.2, "upper_mark_eV": -0.8}}, "shares_within_0.3_eV_of_the_valence_band_top_percent": {"Cu 3d": 52, "S 3p": 42, "Ba 5d": 1, "Ga 4p": 1, "the rest": 4}, "shares_within_0.3_eV_of_the_conduction_band_bottom_percent": {"S 3p": 11, "Ga 4s": 11, "Cu 3d": 3, "Ba 5d": 2, "the rest": 73}, "shares_of_the_highest_filled_state_percent": {"S 3p": 51, "Cu 3d": 45, "Ba 5d": 1, "the rest": 3}, "shares_of_the_lowest_empty_state_percent": {"Ga 4s": 11, "S 3p": 5, "Cu 3d": 3, "Ba 5d": 1, "the rest": 80}}, "structure": {"cell": {"a": 6.316, "c": 15.539}, "sites": [["Ba", "3a", 0.4603, 0, "2/3"], ["Cu", "3b", 0.7879, 0, "1/6"], ["Cu", "6c", 0.0693, 0.4518, 0.5833], ["Ga", "3b", 0.2813, 0, "1/6"], ["S", "6c", 0.0393, 0.5387, 0.9441], ["S", "6c", 0.1137, 0.7904, 0.5017]], "relaxed_in": "r²SCAN", "starting_structure": "a calculated one from the Open Quantum Materials Database"}, "ground_state": {"method": "r²SCAN", "program": "our DFT code", "energy_above_hull_meV_per_atom": 8, "magnetic_order": "none"}, "notes_on_the_results": {"notes": ["Part of Ga 4p lies far down, among the s bands, which pull its lower mark down to −13.9 eV, and can pull its centre too, which comes out at −7.41 eV, so neither is given as a value.", "The highest energy at which Ba 5p holds most of the states is −12.18 eV, and the next band begins 4.75 eV above that.", "The rest of the states lies in shells that aren't named, such as most elements' outer s, or in no orbital, as between the atoms. At the conduction-band bottom it is so large that the named shells are a poor description. Most metals' empty p shells aren't projected on, so their neighbours' counts and shares take in part of that weight."]}, "run_times": {"this_property": ["Our DFT code, r²SCAN single point with density of states, 2 runs (27 atoms, 75 k-points, 400-point k-mesh for the density of states): 90 s to 1.7 min each on 16 vCPUs (AMD EPYC).", "Of these, the runs added for the analysis of the shells (methods run: r²SCAN) used 24 vCPU-minutes.", "Of these, the runs added for the analysis of the band edges (methods run: r²SCAN) used 27 vCPU-minutes.", "A calculation may also rest on runs that weren't added for it."]}}